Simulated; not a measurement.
{"fragment": "CHCHCHC", "formula": "C4H3", "face": "CsCl-type RuSi(110)", "about": "Part of a network of reactions for the thermal atomic layer deposition of RuSi on itself. The slab was cut from the crystal at rev-vdW-DF2's lattice (a = 2.931 Å), and is 6.3 Å thick, with its lowest 50% of atoms held and Ru and Si outermost. In rev-vdW-DF2 it had the lowest surface energy of 8 endings of 5 low-index faces that aren't polar, each in its smallest cell, at chemical potentials midway between those of the film's equilibria with its two neighbouring solids. In rev-vdW-DF2's tests of this slab with Cl, CO and an adatom, a finer k-mesh than the energies' moved an energy of adsorption by up to 0.03 eV (1.5%), a wider cell (where the site was the same) by 0.02 eV (1.1%), and more held layers by 0.04 eV (2.2%), where the percentages are of those energies' mean size. The film is taken to be this form of the crystal, though it may grow in another, or be amorphous.", "method": "Plane-wave PAW DFT. rev-vdW-DF2 made the structures and vibrations, from starts that learned potentials proposed, and r²SCAN+rVV10, optB88-vdW and RPBE are single points on those structures. optB88-vdW is close kin to rev-vdW-DF2, so their agreement shows little, and RPBE has no dispersion, so it binds large fragments too weakly. A star marks what is adsorbed. Each fragment is alone in its cell on a clean face, where a film that grows is crowded and rough. Energies are electronic, with no zero-point energy unless they say so. The slab is Ru32Si32, with its lowest 32 atoms held, in a cell of 0.97 nm² by 22.5 Å, with a dipole correction. Its k-mesh is 2×2 shifted for structures and 3×3 for energies, which are extrapolated from a Gaussian smearing of 0.2 eV. Each energy had a search for lower electronic states. rev-vdW-DF2's also tested for a magnet, and the other methods have spin only where it found one. Free molecules and solids were relaxed in rev-vdW-DF2 too, in cells and meshes of their own, and each method has one cutoff for them and the slab. Atoms count as bonded within 1.22 times the sum of their covalent radii plus 0.1 Å, and hollows of different stacking aren't told apart. Wavenumbers are with the slab held still, so by the reduced mass the stretch of a bond to one of its atoms is too low, by up to about half where that atom is much the lighter.", "search": "The learned potential PET-MAD relaxed 112 starts, which were made by docking it at random sites. It then tried 64 changes to the lowest. Another learned potential relaxed 144 more starts. DFT relaxed 5 of the proposed structures.", "known_errors": ["Against 9 binding energies of H, O and small molecules on Ru, Rh and Ir, derived from measurements, the mean absolute error was 0.33 eV (29% of the mean size) in rev-vdW-DF2, 0.49 (43%) in r²SCAN+rVV10, 0.33 (29%) in optB88-vdW and 0.29 (25%) in RPBE. In rev-vdW-DF2, all of them were too strong. RPBE's error is mostly that of NH₃ and two alkanes, which it binds too weakly or not at all. In rev-vdW-DF2, 7 differences between them of over 0.2 eV (0.61 on average) were 25% off, and 100% had the right sign. So rev-vdW-DF2 missed our pass mark (0.2 eV and 25%, with differences under 50% off and 85% right in sign). Trends between faces are barely tested. No measured case had a halogen, a precursor or a large ligand, or was on Mo or a compound.", "A random 75 early fragments were searched again, about three times as hard and from another seed. In rev-vdW-DF2 that found a state over 0.1 eV lower (3% of a mean formation energy) in 6 of them, by at most 0.8 eV. The larger ones among them had had about 50 to 65 starts on PET-MAD, where later ones have 112."], "first_starts_that_became_something_else_on_PET-MAD": {"CHCCHC* + H*": 2, "CHCHCCH*": 2, "cyclo[CCHCHCH]*": 2, "cyclo[CH(C)CHCH]*": 1, "others": 1}, "formation_energy_eV": {"reaction": "4 CH4(g) → CHCHCHC* + 6.5 H2(g)", "rev-vdW-DF2": 5.06, "r²SCAN+rVV10": 5.59, "optB88-vdW": 5.11, "RPBE": 6.62, "range": "1.56 eV, 28% of their mean size (0.53 eV without RPBE)", "signs": "agree"}, "in_rev-vdW-DF2": {"bonded": "C to 2 Ru and 1 Si; C to 1 Ru (×2); C to 1 Ru and 1 Si", "bonds_to_the_slab_Å": {"C1–Si(s)": [1.82], "C1–Ru(s)": [2.09, 2.15], "C2–Ru(s)": [2.23], "C4–Ru(s)": [2.37], "C6–Si(s)": [1.86], "C6–Ru(s)": [2.31]}, "own_bonds_Å": {"C1–C2": 1.42, "C2–H3": 1.1, "C2–C4": 1.43, "C4–H5": 1.1, "C4–C6": 1.45, "C6–H7": 1.1}, "bader_charge_e": -1.88, "bader_charges_e": {"C1": -1.03, "C2": -0.05, "H3": 0.05, "C4": -0.08, "H5": 0.04, "C6": -0.85, "H7": 0.04}, "work_function_eV": {"clean": 5.14, "with_it": 4.62}, "d_band_centre_of_the_bonded_atoms_when_clean_eV": -1.33, "largest_move_of_a_slab_atom_Å": 0.35, "wavenumbers_cm-1": "203 217 331 357 444 465 531 577 672 726 842 935 973 1147 1216 1266 1367 1391 2970 2998 3029", "poses_and_their_eV_above_it_on_the_structures_mesh": [["C to 2 Ru and 1 Si; C to 1 Ru (×2); C to 1 Ru and 1 Si", 0.0], ["C to 2 Ru and 1 Si (×2); C to 1 Ru (×2)", 0.03], ["C to 2 Ru and 1 Si; C to 1 Ru; C to 1 Ru and 1 Si", 0.13], ["C to 2 Ru and 1 Si; C to 1 Ru; C to 1 Ru and 1 Si", 0.14], ["C to 1 Ru and 2 Si; C to 1 Ru; C to 1 Ru and 1 Si", 0.36]], "structure_Å": "C1 0.00 0.00 1.06; C2 0.05 -1.02 2.05; H3 0.92 -1.06 2.71; C4 -0.81 -2.15 2.11; H5 -0.48 -2.89 2.85; C6 -2.09 -2.45 1.51; H7 -2.79 -2.96 2.19; Si(s) -1.25 0.80 0.00; Ru(s) 1.63 0.62 -0.10; Ru(s) 0.16 -1.84 -0.02; Si(s) -2.86 -1.56 0.07; Ru(s) -1.76 -4.08 -0.09"}, "run_times": ["a search for a fragment's poses with the learned potential PET-MAD (71 atoms): 499 s on 16 vCPUs (AMD EPYC).", "relaxations with a learned potential, and not DFT (71 atoms): 22 s on one shared H100.", "rev-vdW-DF2 relaxation of a slab, 6 runs (64 to 71 atoms): 22 to 85 s each on 16 vCPUs (AMD EPYC).", "rev-vdW-DF2 single point on a slab, with a search for lower electronic states, 4 runs (64 to 71 atoms): 13 to 147 s each on 16 vCPUs (AMD EPYC).", "r²SCAN+rVV10 single point on a slab, with a search for lower electronic states, 2 runs (64 to 71 atoms): 57 to 77 s each on 16 vCPUs (AMD EPYC).", "optB88-vdW single point on a slab, with a search for lower electronic states, 2 runs (64 to 71 atoms): 25 to 28 s each on 16 vCPUs (AMD EPYC).", "RPBE single point on a slab, with a search for lower electronic states, 2 runs (64 to 71 atoms): 15 to 33 s each on 16 vCPUs (AMD EPYC).", "rev-vdW-DF2 force constants of an adsorbate by finite differences in the DFT code, 2 runs (71 atoms): 123 to 253 s each on 16 vCPUs (AMD EPYC)."]}